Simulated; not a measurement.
{"formula": "NaCuO", "space_group": "I4/mmm", "property": "dielectric response", "method": {"name": "r²SCAN perturbation theory, at 0 K", "program": "our DFT code", "known_error": "In our tests against measurements, in r²SCAN, electronic permittivities under 5, in transition metals' compounds, were typically 10% off (4 crystals), and static ones under 20 were 4% off (85, mostly measured at room temperature)."}, "notes": ["Our six compounds of Cu had electronic permittivities 15 to 38% too high.", "The indices and the reflectance, at normal incidence, hold well below the gap and above the vibrations, and the polarisability is by Clausius and Mossotti's relation. A single permittivity is a mean over directions, and the single index and the reflectance follow from the mean electronic permittivity. The principal indices are listed lowest first, and the birefringence is their spread.", "Tensors have x along a and y in the plane of a and b, and a Born tensor is that of the atom at its site's listed position, with a row for each direction of the field.", "The listed frequencies are harmonic, at Γ and transverse, with each degenerate set given once. Stability away from Γ wasn't calculated.", "The remaining notes are on the crystal's structure and ground state.", "r²SCAN puts Cu's and Ag's filled d levels too high, so such a compound's gap is typically 0.8 to 1.5 eV too narrow, and can close."], "caution": "Some of these results are doubtful; see the notes after them.", "values": {"static_permittivity": 6.4, "electronic_permittivity": 4.35, "ionic_permittivity": 2.05, "refractive_index": 2.09, "principal_refractive_indices": [1.938, 2.155, 2.155], "birefringence": 0.216, "reflectance_below_the_gap": 0.124, "electronic_polarisability_Å3_per_formula_unit": 5.62, "static_permittivity_tensor": [[7.02, 0, 0], [0, 7.02, 0], [0, 0, 5.16]], "electronic_permittivity_tensor": [[4.64, 0, 0], [0, 4.64, 0], [0, 0, 3.76]], "born_charges_e": [{"site": "Na", "mean": 1.1, "tensor": [[0.9, 0, 0], [0, 1.25, 0], [0, 0, 1.14]]}, {"site": "Cu", "mean": 0.33, "tensor": [[0.69, -0.87, 0], [-0.87, 0.69, 0], [0, 0, -0.4]]}, {"site": "O", "mean": -1.43, "tensor": [[-1.56, 0, 0], [0, -1.97, 0], [0, 0, -0.75]]}], "infrared_active_frequencies_cm-1": [153, 185, 187, 222, 345, 537, 605], "permittivity_that_each_adds": [0.49, 0.0, 0.25, 0.68, 0.22, 0.03, 0.39], "other_optical_frequencies_cm-1": [75, 93, 97, 118, 131, 158, 176, 190, 208, 211, 213, 232, 315, 327, 555, 569, 595, 605], "highest_polar_longitudinal_frequency_cm-1": 645}, "structure": {"cell": {"a": 8.748, "c": 4.665}, "sites": [["Na", "8i", 0.3268, 0, 0], ["Cu", "8h", 0.3511, 0.3511, 0], ["O", "8j", 0.2052, 0.5, 0]], "relaxed_in": "r²SCAN", "starting_structure": "a measured one from the Crystallography Open Database"}, "ground_state": {"method": "r²SCAN", "program": "our DFT code", "energy_above_hull_meV_per_atom": 0, "magnetic_order": "none"}, "repeats": [{"of": "the dielectric response", "report": ["VASP calculated the response to a field from finite fields, and the vibrations at Γ from displacements in r²SCAN, for the crystal as our DFT code relaxed it.", "Electronic permittivity ε∞, with the ions held: 4.62 in the plane of a and b and 3.74 along c, with a mean of 4.33. Well below the gap and above the vibrations, the mean gives a refractive index of 2.080, and the birefringence is 0.217, with the lower index for a field along c.", "Born charges in e, as means over directions: Na +1.09 (principal values +0.89, +1.14 and +1.25), Cu +0.33 (principal values −0.40, −0.18 and +1.56), O −1.42 (principal values −1.96, −1.56 and −0.74).", "Static permittivity, with the ions free and the cell held: 6.89 in the plane of a and b and 5.12 along c, with a mean of 6.30. Of the 1.97 that the ions add to the mean, 0.66 comes from the vibration at 225 cm⁻¹ (kinetic energy 60% Na and 31% Cu), 0.44 from that at 153 cm⁻¹ (53% Na and 46% Cu) and 0.38 from that at 613 cm⁻¹ (72% O and 28% Cu). The polar vibrations' mean frequency, weighted by what each adds and taken over inverse squares, is 218 cm⁻¹.", "Optical vibrations at Γ, without the longitudinal shift, run from 74 to 614 cm⁻¹, and number 33. The lowest one's kinetic energy is 78% Cu, 11% Na and 11% O, and the highest one's 68% O and 32% Cu. With the field that a long polar wave brings, the highest frequency in any direction is 653 cm⁻¹, and that vibration's kinetic energy is 74% O and 25% Cu.", "VASP's response to a field is on a fixed k-mesh, and unlike our DFT code's has no test of its own error. We set its finite fields up to 2.5 times as strong as those from which VASP warns of tunnelling."]}], "notes_on_the_results": {"notes": ["The k-mesh may be coarse for the vibrations. It wasn't refined further, since a small error in their forces would change the static permittivity by under 4%.", "Of the 2.05 that the ions add to the mean permittivity, 0.68 comes from the vibration at 222 cm⁻¹ (kinetic energy 58% Na and 33% Cu), 0.49 from that at 153 cm⁻¹ (57% Na and 43% Cu) and 0.39 from that at 605 cm⁻¹ (72% O and 28% Cu). The polar vibrations' mean frequency, weighted by what each adds and taken over inverse squares, is 214 cm⁻¹.", "The lowest optical vibration's kinetic energy is 78% Cu, 11% Na and 11% O, and the highest one's 72% O and 28% Cu.", "The structure's symmetry forbids piezoelectricity."]}, "run_times": {"this_property": ["Our DFT code, r²SCAN DFPT Γ-point phonons, permittivity and Born charges with their ground state (12 atoms, 81 k-points, further k-points of its own for the field's response): 28 s on 16 vCPUs (AMD EPYC)."]}}